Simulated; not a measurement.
{"formula": "Na2BaAs4", "space_group": "C2/c", "property": "Bader charges", "method": {"name": "r²SCAN+rVV10, with Bader's analysis of the density", "program": "our DFT code", "known_error": "In our tests on over 100 crystals, our DFT code's and VASP's mean charges of an element differed by 0.01 e in the median, and by about 0.3 e at most, in perchlorates, where our DFT code's match a calculation with all the electrons."}, "notes": ["Sites are numbered by element in the order of the structure's list, and are given only where an element's atoms differ by 0.05 e or more.", "A Bader charge is not an oxidation state: in a salt it's usually smaller, and in an alloy it also counts how the atoms share the space.", "Our own script averages the atoms' charges, and gives any maximum of the density on a bond between two like atoms of a non-metal or metalloid to those atoms."], "caution": "The crystal's structure or ground state is in some doubt; see the notes after the results.", "structure": {"cell": {"a": 19.18, "b": 5.71, "c": 6.959, "beta": 105.17}, "sites": [["Na", "8f", 0.1985, 0.0975, 0.1428], ["Ba", "4e", 0, 0.2358, 0.25], ["As", "8f", 0.1001, 0.296, 0.712], ["As", "8f", 0.1661, 0.4159, 0.4737]], "relaxed_in": "r²SCAN+rVV10", "starting_structure": "a calculated one from the Alexandria database"}, "values": {"mean_charges_e": {"Na": 0.83, "Ba": 1.33, "As": -0.75}, "charges_of_unlike_sites_e": {"As1": -0.81, "As2": -0.69}, "mean_basin_volumes_Å3": {"Na": 10.0, "Ba": 29.7, "As": 33.6}}, "ground_state": {"method": "r²SCAN+rVV10", "program": "our DFT code", "energy_above_hull_meV_per_atom": 56, "magnetic_order": "none"}, "notes_on_the_results": {"notes": ["The remaining notes are on the crystal's structure and ground state.", "In r²SCAN+rVV10, a gap as narrow as this crystal's is often half the real one, or less."]}, "run_times": {"this_property": ["Our DFT code, r²SCAN+rVV10 single point with Bader charges (14 atoms, 120 k-points): 11 s on 16 vCPUs (AMD EPYC)."]}}